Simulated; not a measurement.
{"material": "amorphous Ge₄₀In₁₄Se₄₆", "nominal_atomic_percent": {"Ge": 40.0, "In": 14.0, "Se": 46.0}, "how_its_cells_were_made": "A learned potential (a NEP) cooled 6 melts of about 100 atoms (starting temperature 1200 K) at 0.7 K/ps, under 0.3 GPa, and another, PET-MAD, annealed them. VASP, in r²SCAN+rVV10 without spin, then relaxed each glass's atoms and volume at 0 K. The melts were cooled under a load, which was chosen to bring six trial glasses near their measured densities. So fast a quench leaves more disorder than a real glass has, and the composition may really crystallise or unmix.", "cell": "Number 6 of 6. One cell's values scatter about the glass's.", "atoms_in_the_cell": {"Ge": 40, "In": 14, "Se": 46}, "structure": {"method": "A learned potential's quench, last relaxed in r²SCAN+rVV10 by our DFT code.", "cubic_cell_side_angstrom": 13.708, "positions_angstrom": {"Ge": [[9.52, 1.53, 7.74], [0.97, 4.35, 3.53], [1.27, 12.7, 7.73], [11.63, 9.08, 10.03], [8.16, 9.1, 12.27], [4.75, 5.81, 6.67], [11.6, 1.31, 9.2], [4.91, 2.97, 2.14], [7.78, 7.27, 7.96], [7.7, 4.96, 9.02], [0.33, 11.96, 12.46], [6.62, 2.39, 5.29], [6.62, 9.5, 8.29], [11.16, 11.7, 5.61], [3.15, 3.14, 3.93], [12.41, 12.84, 10.59], [1.16, 10.51, 10.35], [9.72, 10.78, 13.65], [9.79, 6.39, 4.69], [6.06, 1.07, 8.36], [9.47, 4.6, 10.7], [4.84, 12.44, 11.68], [6.82, 11.47, 6.52], [0.18, 6.4, 2.37], [4.5, 7.27, 11.5], [3.72, 5.8, 1.36], [4.42, 3.4, 6.05], [4.27, 6.32, 9.08], [0.35, 2.17, 12.37], [2.48, 13.22, 12.42], [8.09, 3.54, 7.0], [9.9, 7.94, 6.77], [10.38, 12.64, 1.8], [11.94, 7.39, 3.66], [8.06, 4.9, 12.8], [7.65, 0.93, 0.02], [5.72, 13.12, 0.57], [6.69, 7.04, 12.68], [1.2, 6.95, 6.92], [7.84, 13.25, 4.77]], "In": [[7.83, 8.77, 3.29], [3.12, 2.96, 10.64], [3.64, 12.75, 4.13], [11.36, 2.91, 0.42], [3.52, 9.47, 5.87], [10.89, 6.92, 0.11], [0.74, 2.68, 7.03], [0.12, 10.7, 2.66], [1.27, 8.12, 13.14], [8.49, 0.22, 11.34], [4.6, 9.8, 1.27], [11.19, 5.03, 8.7], [0.7, 0.69, 2.04], [3.56, 11.72, 9.35]], "Se": [[9.27, 1.23, 1.82], [2.01, 5.59, 8.87], [2.42, 1.6, 0.09], [3.53, 9.38, 12.25], [0.28, 8.23, 10.63], [1.95, 1.12, 4.48], [9.37, 5.04, 1.08], [2.29, 11.99, 1.91], [2.05, 7.94, 2.04], [9.73, 10.26, 7.24], [12.7, 0.3, 13.46], [13.08, 9.22, 4.69], [3.17, 2.2, 7.76], [5.57, 4.43, 9.98], [6.95, 10.33, 10.5], [1.71, 11.34, 5.57], [7.25, 11.16, 0.83], [4.89, 12.91, 7.15], [5.53, 0.51, 2.87], [10.23, 2.26, 11.17], [10.01, 0.49, 5.61], [4.12, 9.17, 8.37], [3.17, 6.94, 5.19], [6.6, 3.07, 13.28], [5.44, 10.57, 4.5], [9.37, 11.4, 3.78], [12.96, 2.86, 2.89], [13.09, 3.31, 9.28], [6.81, 6.67, 5.82], [10.7, 8.67, 1.97], [10.29, 4.41, 6.2], [10.14, 11.8, 11.36], [8.21, 13.42, 8.72], [1.31, 0.61, 10.52], [11.93, 7.43, 8.07], [5.89, 7.03, 1.26], [6.57, 4.08, 3.53], [12.42, 12.93, 3.2], [13.32, 5.91, 0.05], [13.18, 10.13, 0.12], [0.07, 4.9, 5.77], [13.16, 11.24, 8.68], [3.01, 5.77, 12.69], [5.44, 0.97, 10.78], [10.02, 7.54, 11.4], [13.16, 0.44, 6.86]]}}, "density": {"method": "The volume that VASP's r²SCAN+rVV10 gave after the learned potential's quench.", "known_error": "It was about 4% under the measured density in 32 chalcogenide glasses and films.", "g_per_cm3": 5.25}, "thermal_conductivity": {"method": "Calculated by the harmonic theory of Allen and Feldman, in r²SCAN+rVV10 without spin, by our plane-wave PAW DFT code. That relaxed the cell's atoms again at its volume, to 0.003 eV/Å, and found its force constants by perturbation theory, at 300 eV and Γ. They were interpolated to 4×4×4 wavevectors, with the long-ranged forces of the Born charges. A mode's diffusivity sums its couplings to the others by the heat flux, and we gave that sum's delta function a Gaussian's standard deviation of 0.4 meV, which is four spacings of the lower half of the modes. The modes have Bose–Einstein statistics, and the structure is frozen at every temperature. Anharmonicity, the long free paths of sound waves, any electrons' heat and a film's interfaces are left out.", "known_error": "It usually reads low, and it failed its check on changes. For about 35 chalcogenide glasses and films at room temperature, it gave a median of about 0.75 of the measured value, and 0.6 to 1.15 for eight in ten. Most bulk selenides read about 0.7, as did Ge₂Sb₂Te₅, the best-measured film, while one laboratory's films and two Te-rich glasses mostly read high. It followed the changes among bulk Ge–Ga–Se glasses, but among like tellurides it did worse than assuming none. Other temperatures are unchecked, and many such glasses soften or crystallise below 600 K.", "at_300_k_w_per_m_k": 0.23, "along_x_y_and_z_at_300_k_w_per_m_k": [0.237, 0.235, 0.218], "by_temperature_w_per_m_k": {"100 K": 0.201, "150 K": 0.218, "200 K": 0.225, "250 K": 0.228, "300 K": 0.23, "400 K": 0.232, "500 K": 0.233, "600 K": 0.233}}, "dielectric_response": {"method": "Perturbation theory in r²SCAN+rVV10 by our DFT code, on one shifted k-point, with the ions' part from the harmonic modes at Γ. One soft mode can dominate that part in a cell.", "known_error": "These weren't checked against measurements, and defect levels in a quenched cell's gap can inflate them. In 99 chalcogenide cells the electronic constant was a median 6% above that of a method in VASP, and the static one 9%. In this cell, the program warned that the k-points may be too few for this response.", "electronic_dielectric_constant": 17.8, "static_dielectric_constant": 35.6, "mean_born_charges_e": {"Ge": 1.79, "In": 2.99, "Se": -2.47}}, "run_times": ["r²SCAN+rVV10 relaxation, perturbation theory with a field and Allen–Feldman sums in our DFT code (100 atoms): 859 s on 16 vCPUs (AMD EPYC)."]}